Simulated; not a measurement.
{"formula": "Ti2Te3", "space_group": "P-1", "property": "magnetic ground state among collinear orders", "method": {"name": "r²SCAN+rVV10", "program": "dft", "known_error": "On metals with no moment on V to Ni or in an f shell in our tests, it told rightly whether a magnet has a net moment or is an antiferromagnet in 4 of 7, gave moments to 7 of 18 that have no magnetic order, and made weak magnets' moments several times too large. Its competing phases and elements may have used any of our builds. Put on one zero, their energies agreed within 0.13 meV per atom in nine of ten, but about one magnetic run in fifty ended in another state."}, "notes": ["The moments are spins alone, and a site's is that within a sphere whose radius is about 0.4 of its atom's shortest bond.", "A label such as Ti1 counts that element's sites, in the structure's order.", "The values with spin–orbit coupling rest on a further run, with no atom moved and the spins started along c. All the others leave it out.", "r²SCAN+rVV10 can give a metal moments that are too large, or that the real one lacks, and can choose the wrong order."], "caution": "Some of these results are doubtful; see the notes after them.", "values": {"magnetic_order": "antiferromagnetic", "kind_of_order_is_decided_in_this_method": false, "net_moment_μB_per_formula_unit": 0.0, "site_moments_μB": {"Ti1": [0.55, -0.55], "Ti2": [0.85, -0.85], "Ti3": [0.67, -0.67], "Ti4": [0.78, -0.78], "Te1": [0.04, -0.04], "Te3": [0.05, -0.05]}, "with_spin_orbit": {"sizes_of_spin_moments_μB": {"Ti": {"from": 0.55, "to": 0.85}}}, "without_it_on_the_same_k_points": {"sizes_of_spin_moments_μB": {"Ti": {"from": 0.55, "to": 0.85}}}, "list_of_orders": [{"order": "spins opposed in all of the Ti1–Ti2 pairs at 3.06 Å, all of the Ti2–Ti3 pairs at 3.19 Å, none of the Ti1–Ti3 pairs at 3.66 Å, none of the Ti1–Ti1 pairs at 3.79 Å, none at 4.13 Å and all of the Ti2–Ti4 pairs at 5.25 Å", "energy_meV_per_magnetic_atom": 0}, {"order": "spins opposed in all of the Ti1–Ti2 pairs at 3.06 Å, all of the Ti2–Ti3 pairs at 3.19 Å, none of the Ti1–Ti3 pairs at 3.66 Å, all of the Ti1–Ti1 pairs at 3.79 Å, none at 4.13 Å and half of the Ti2–Ti4 pairs at 5.25 Å", "energy_meV_per_magnetic_atom": 3.1}, {"order": "the ground state's order (spins opposed in none of the Ti1–Ti2 pairs at 3.06 Å, all of the Ti2–Ti3 pairs at 3.19 Å, none of the Ti1–Ti3 pairs at 3.66 Å, all of the Ti1–Ti1 pairs at 3.79 Å, none at 4.13 Å and none of the Ti2–Ti4 pairs at 5.25 Å)", "energy_meV_per_magnetic_atom": 4.0}]}, "structure": {"cell": {"a": 7.557, "b": 7.87, "c": 9.263, "alpha": 90.57, "beta": 104.84, "gamma": 106.34}, "sites": [["Ti", "2i", 0.0106, 0.2435, 0.0154], ["Ti", "2i", 0.3329, 0.8389, 0.8419], ["Ti", "2i", 0.3349, 0.1122, 0.3382], ["Ti", "2i", 0.3546, 0.5572, 0.3553], ["Te", "2i", 0.0441, 0.5087, 0.802], ["Te", "2i", 0.0606, 0.0222, 0.7975], ["Te", "2i", 0.2558, 0.3111, 0.542], ["Te", "2i", 0.2769, 0.8165, 0.5256], ["Te", "2i", 0.3794, 0.8389, 0.1512], ["Te", "2i", 0.404, 0.3545, 0.1303]], "relaxed_in": "r²SCAN+rVV10", "starting_structure": "a calculated one from the Materials Project"}, "ground_state": {"method": "r²SCAN+rVV10", "program": "dft", "energy_above_hull_meV_per_atom": 4}, "notes_on_the_results": {"notes": ["By their coarse meshes of k-points, the list's energies can be several meV off.", "The magnetic order is undecided, since the lowest states are too close to rank with confidence. One of them has a net moment of 0.9 μB per formula unit, and the values are for another. Spins are parallel out to 3.12 Å, and opposed in all of the Ti2–Ti3 pairs at 3.29 Å and in none of the Ti4–Ti4 pairs at 3.31 Å.", "This is the lowest state found from 47 collinear starts. The list's distances and energies, per Ti, are from rougher runs with fewer k-points, on the structure relaxed from parallel spins. With the two compared states relaxed and with the full k-points, this state lies 1.6 meV per Ti below the state that parallel spins led to. The order that is lowest in the list ends 1.6 meV per Ti above this one. Some spins of a parallel start turned over by themselves, so there is no relaxed parallel state to compare with. The list leaves out further states, from +4.5 up."]}}